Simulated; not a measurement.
{"formula": "CoSb3", "space_group": "Im-3", "property": "relaxed structure and ground state", "method": {"name": "r²SCAN0", "program": "dft", "in_general": "The crystal is relaxed with density functional theory in a plane-wave PAW code, using r²SCAN0, a hybrid of r²SCAN with a quarter of exact exchange, with spin. DFT starts from a learned potential's guess (PET-MAD or PET-OMat) where that lies near the starting structure, and from the starting structure too where the guess goes far. A few collinear magnetic orders are tried wherever a moment survives, and the relaxation keeps the starting symmetry unless such an order lowers it. All this is at 0 K, for perfectly ordered crystals, without zero-point energy, spin–orbit coupling, a Hubbard U or long-range dispersion forces. Here r²SCAN relaxes each crystal first and searches its magnetic orders. r²SCAN0 then relaxes it again on a coarser k-mesh, and its energy is corrected to the usual mesh by the change that r²SCAN shows between the two. In HSE06, where we tested it, that leaves an error of about 2 meV per atom in an insulator, and up to 20 in a metal. Where both functionals give a crystal no moments and a gap of over 0.15 eV, and r²SCAN shows that the coarser mesh displaces its structure, that is corrected in the same way.", "caveats": ["r²SCAN0 is meant for wide gaps. In our tests, those that it put under 5 eV were 0.8 eV too wide on average.", "The hcp Co that was compared keeps the crystal's symmetry. In our tests in HSE06, a state of its d orbitals with lower symmetry lay up to 0.11 eV per atom below that, though still above fcc Co.", "If this gap lies between the filled and the empty d levels of Co, a hybrid may overstate it, since in pyrite HSE06 sets such levels over 1 eV farther apart than GW does (Zhang and Jiang, 2021, Front. Chem. 9, 747972)."]}, "notes": ["The hcp Co that was compared keeps the crystal's symmetry. In our tests in HSE06, a state of its d orbitals with lower symmetry lay up to 0.11 eV per atom below that, though still above fcc Co."], "structure": {"cell": {"a": 8.99}, "sites": [["Co", "8c", 0.25, 0.25, 0.25], ["Sb", "24g", 0, 0.1571, 0.3358]], "relaxed_in": "r²SCAN0", "starting_structure": "a measured one from the Crystallography Open Database", "before_relaxation": {"space_group": "Im-3", "cell": {"a": 9.035}, "sites": [["Co", "8c", 0.25, 0.25, 0.25], ["Sb", "24g", 0, 0.1602, 0.3351]]}}, "values": {"volume_Å3_per_atom": 22.7, "density_g_per_cm3": 7.76, "formation_energy_eV_per_atom": -0.067, "band_gap_eV": 1.38, "least_direct_gap_eV": 1.57, "magnetic_order": "none"}, "measured": ["Measured at an unlisted temperature: a = 9.035 Å (Acta Chemica Scandinavica A 28, 99, 1974; COD 9015513). The relaxed volume is 1.5% smaller. In the measured cell, the relaxed fractional coordinates put every atom within 0.03 Å of its measured place."], "notes_on_the_results": {"notes": ["Relaxed CoSb₃: space group Im-3, 16 atoms in the primitive cell, 22.70 Å³ per atom, 7.76 g/cm³", "Neighbours: Co has 6 Sb at 2.52 Å [octahedron, angles 85 to 95°]. Sb has 2 Co at 2.52 Å (126° apart) and 2 Sb at 2.83 and 2.95 Å.", "Formation energy: −0.067 eV per atom, from hcp Co (space group P6_3/mmc, antiferromagnetic in the lowest state that our search found in r²SCAN0, unlike the real metal) and rhombohedral Sb (space group R-3m).", "Magnetism: no moments. No lower state with moments came from a search in r²SCAN, or from a start with high spins in r²SCAN0.", "r²SCAN had relaxed the crystal to 23.21 Å³ per atom.", "Band gap (r²SCAN0): 1.38 eV, indirect, from Γ to H. The least direct gap is 1.57 eV, at Γ. If this gap lies between the filled and the empty d levels of Co, a hybrid may overstate it, since in pyrite HSE06 sets such levels over 1 eV farther apart than GW does (Zhang and Jiang, 2021, Front. Chem. 9, 747972). On this structure r²SCAN's gap is 0.41 eV, and direct. r²SCAN0 is meant for wide gaps. In our tests, those that it put under 5 eV were 0.8 eV too wide on average."]}, "run_times": {"this_calculation": ["r²SCAN single point, 7 runs (16 atoms): from 6 s (3×3×3 k-mesh) to 31 s (6×6×6 k-mesh) on 4 vCPUs, summing to 2.5 min.", "r²SCAN relaxation (16 atoms, 4×4×4 k-mesh, 5 steps): 19 s on 16 vCPUs (Intel Xeon).", "r²SCAN0 single point, 4 runs (16 atoms): from 40 s (3×3×3 k-mesh) to 18 min (3×3×3 k-mesh, spin-polarised) on 16 vCPUs, summing to 34 min.", "r²SCAN0 relaxation, 3 runs (16 atoms, 3×3×3 k-mesh): from 2.8 min (5 steps) to 22 min (spin-polarised, 6 steps) on 16 vCPUs (AMD EPYC), summing to 46 min.", "r²SCAN single point with band energies (16 atoms, 4×4×4 k-mesh, bands at 38 k-points): 13 s on 16 vCPUs (Intel Xeon).", "r²SCAN single point with band energies (16 atoms, 4×4×4 k-mesh, bands at 16 k-points): 16 s on 4 vCPUs (AMD EPYC).", "r²SCAN0 single point with band energies (16 atoms, 4×4×4 k-mesh, bands at 2 k-points): 89 s on 16 vCPUs (AMD EPYC).", "Together these used 22 vCPU-hours."]}}